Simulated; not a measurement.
{"formula": "La11Ru3C18", "space_group": "R-3", "property": "Mössbauer parameters", "of": {"nucleus": "99Ru"}, "method": {"name": "r²SCAN", "program": "dft", "known_error": "In our tests its isomer shifts missed 11 measured ones by 0.06 mm/s on average, of a range of 1.9."}, "notes": ["The parameters are for atoms at rest. Velocities are for the γ ray of 89.4 keV. The coupling is eQVzz, for the excited level's tabulated quadrupole moment Q of +231 mb (Stone, IAEA, INDC(NDS)-0833, 2021).", "The isomer shift is against Ru metal, from the density at the nucleus by a straight line that is fitted to the measured shifts of 11 sites. Four of those are complex ions, which we calculated in salts of our own choice. We haven't compared this nucleus's calculated couplings with measured ones."], "values": {"sites": {"Ru": {"isomer_shift_mm_per_s": 0.06, "quadrupole_coupling_mm_per_s": 1.14, "Vzz_1e21_V_per_m2": 14.7, "asymmetry": 0.26, "Vzz_axis": "along c"}}}, "structure": {"cell": {"a": 15.537, "c": 16.045}, "sites": [["La", "6c", 0, 0, 0.1408], ["La", "6c", 0, 0, 0.3547], ["La", "18f", 0.0866, 0.2364, 0.4194], ["La", "18f", 0.0922, 0.5184, 0.7466], ["La", "18f", 0.0885, 0.2387, 0.7509], ["Ru", "18f", 0.006, 0.3413, 0.9172], ["C", "18f", 0.0474, 0.2461, 0.5849], ["C", "18f", 0.051, 0.2358, 0.2491], ["C", "18f", 0.0538, 0.2503, 0.9165], ["C", "18f", 0.0622, 0.1561, 0.2479], ["C", "18f", 0.0828, 0.1834, 0.9168], ["C", "18f", 0.0805, 0.1828, 0.5852]], "relaxed_in": "r²SCAN", "starting_structure": "a guess, made by putting other elements into another crystal's structure, and relaxing or resizing it with learned potentials"}, "ground_state": {"method": "r²SCAN", "program": "dft", "energy_above_hull_meV_per_atom": 0, "magnetic_order": "none"}, "notes_on_the_results": {"notes": ["By Löwdin's projections, Ru's d orbitals hold 7.05 electrons, and dxy + dx²−y² − (dxz + dyz)/2 − dz² is −0.43, with z along the axis of Vzz. These counts move charge from anions to cations, so they compare only between sites with like neighbours, and to about 0.03 electron. A positive imbalance makes Vzz more positive, but uneven p orbitals, which aren't counted, often outweigh it."]}, "run_times": {"this_property": ["r²SCAN single point with electric field gradients, 2 runs (64 atoms): 44 s (54 k-points) and 84 s (5×5×5 k-mesh) on 16 vCPUs (Intel Xeon).", "r²SCAN single point (64 atoms, 81 k-points): 75 s on 16 vCPUs (Intel Xeon).", "Together these used 54 vCPU-minutes."]}}